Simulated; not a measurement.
{"material": "amorphous Ta₅₄Hf₄₆ oxide", "family": "optical oxide films and glasses", "design": {"base": "Ta", "second": "Hf", "second_percent": 46, "third": null, "third_percent": 0, "fourth": null, "fourth_percent": 0}, "nominal_atomic_percent": {"Hf": 14.07, "O": 69.42, "Ta": 16.51}, "method": "One cell of this glass, which learned potentials quenched from the melt and DFT then relaxed. One cell's values scatter about the glass's. Springs kept the hot anions from pairing. So fast a quench leaves more disorder than a real glass has, and the composition may really crystallise or unmix. VASP then calculated the cells in r²SCAN+rVV10 at one k-point, without spin. A cell counts as relaxed if no force is over 0.15 eV/Å. A learned potential proposes how the ions follow a strain or a field, and directions in which it slides are pinned. That can leave one cell's modulus a fifth too high. The moduli are Voigt's averages, an upper bound. Neighbours are counted within 1.32 times the cation's usual distance to its three nearest anions, and their means are over the cations. The mean bond length averages each kind of bond's median. The formation energy is from the elements' crystals and molecules, whose runs had their own cutoff and k-meshes, with no correction. The electrons' responses are plain r²SCAN's. The spectrum is of independent electrons on a finer mesh, with the empty bands raised by HSE06's shift. Tauc's line is fitted where α is 30,000 to 200,000 per cm, and no gap is given where it ends well below the cells' lowest transitions. The index is at 633 nm, from ε∞ in a finite field, with that spectrum's dispersion.", "check_against_measurements": {"summary": "Against measurements on dense films and bulk glasses of oxides and oxynitrides, this method's mean error, and its root-mean-square error in a change, were: density 1% low and 5% (45 cases); Young's modulus 18% low and 21% (29 cases); index 1% high and 3% (34 cases); dielectric constant κ 3% low and 37% (76 cases); Tauc gap 13% low and 23% (31 cases, and 1 with no value). Over amorphous materials of all sorts, they were 1% high and 2% for 50 bond lengths, and 1% high and 13% for 53 coordination numbers. No formation energy or thermal conductivity was compared.", "properties": {"density": {"bar": "met", "least_change_taken_as_resolved": "12%"}, "Young's modulus": {"bar": "missed, with an error in a change of 21% (23% among films), against a bar of 11% and 64% for predicting no change", "least_change_taken_as_resolved": "26%"}, "refractive index": {"bar": "missed, with an error in a change of 4.1% among films, against a bar of 3.5% and 19% for predicting no change", "least_change_taken_as_resolved": "7%"}, "dielectric constant κ": {"bar": "missed, with an error in a change of 37% (45% among films), against a bar of 15% and 90% for predicting no change", "least_change_taken_as_resolved": "57%"}, "Tauc gap": {"bar": "missed, with an error in a change of 23%, against a bar of 9% and 39% for predicting no change", "least_change_taken_as_resolved": "26%"}, "mean bond length": {"bar": "missed, with an error in a change of 2.7% among films, against a bar of 2% and 22% for predicting no change", "least_change_taken_as_resolved": "4%"}, "mean coordination number": {"bar": "missed, with an error in a change of 13% (15% among films), against a bar of 10% and 69% for predicting no change", "least_change_taken_as_resolved": "17%"}}}, "atoms_in_the_cell": {"Hf": 14, "O": 68, "Ta": 16}, "density_g_per_cm3": 8.205, "youngs_modulus_gpa": 120.117, "mean_coordination": 5.867, "mean_bond_length_angstrom": 2.027, "formation_energy_ev_per_atom": -3.327, "static_dielectric_constant": 16.586, "refractive_index": 2.066, "tauc_gap_ev": 4.914, "bulk_modulus_gpa": 92.856, "shear_modulus_gpa": 46.76, "electronic_dielectric_constant": 4.123, "hse06_gap_between_levels_at_gamma_ev": 4.809, "failures": [], "structure_from_the_learned_potential": {"cubic_cell_side_angstrom": 11.008, "positions_angstrom": {"Hf": [[3.087, 4.389, 8.666], [10.854, 4.341, 6.979], [6.664, 0.487, 3.62], [4.073, 10.582, 1.166], [7.351, 0.248, 0.608], [9.63, 1.064, 6.396], [9.443, 8.155, 10.433], [4.791, 7.975, 9.431], [8.196, 4.993, 1.583], [9.747, 1.298, 2.619], [0.381, 4.831, 3.238], [6.663, 7.999, 1.113], [6.067, 4.862, 9.589], [5.319, 5.378, 3.342]], "O": [[8.379, 10.942, 2.447], [5.02, 4.001, 7.692], [1.128, 7.983, 6.961], [0.391, 9.032, 3.796], [7.941, 8.348, 2.825], [6.891, 3.134, 5.753], [5.982, 10.219, 2.05], [2.76, 9.914, 2.783], [5.923, 9.571, 8.757], [6.677, 1.805, 1.889], [9.078, 1.478, 0.461], [2.413, 10.589, 0.084], [5.727, 6.939, 4.489], [2.077, 3.882, 3.485], [7.42, 3.27, 9.132], [2.088, 1.352, 3.592], [10.757, 6.693, 9.911], [2.769, 8.393, 9.272], [6.681, 7.869, 6.679], [5.326, 0.815, 10.989], [4.494, 3.807, 2.218], [9.622, 3.389, 2.837], [4.803, 8.788, 0.312], [10.665, 0.675, 4.44], [6.171, 6.855, 10.389], [4.214, 8.604, 7.174], [3.75, 6.551, 2.658], [9.502, 6.09, 2.979], [1.82, 8.109, 1.298], [3.876, 1.55, 1.875], [4.315, 6.02, 8.987], [1.095, 6.622, 3.714], [7.209, 4.265, 3.329], [9.325, 4.07, 0.076], [5.183, 1.653, 4.256], [3.267, 2.208, 5.708], [2.822, 2.4, 8.376], [9.694, 1.37, 8.422], [7.932, 5.408, 5.513], [10.018, 6.21, 7.083], [7.823, 9.326, 0.034], [0.543, 2.115, 6.676], [3.44, 8.292, 4.709], [0.366, 5.109, 1.296], [10.911, 9.557, 10.232], [1.788, 4.527, 10.137], [9.042, 8.25, 8.26], [8.359, 1.65, 4.349], [0.294, 0.097, 1.969], [4.525, 3.544, 10.271], [9.201, 3.047, 6.457], [8.453, 6.746, 0.509], [10.41, 4.453, 4.969], [6.489, 6.212, 1.96], [4.516, 4.109, 4.777], [9.35, 8.062, 5.28], [1.735, 4.773, 7.274], [5.301, 1.19, 7.294], [10.57, 10.247, 6.79], [7.531, 0.775, 9.607], [6.645, 4.079, 0.481], [10.248, 8.503, 1.443], [7.425, 5.692, 8.337], [2.199, 10.853, 8.248], [10.378, 3.821, 8.935], [7.883, 0.03, 6.78], [5.979, 9.977, 4.811], [2.137, 10.603, 5.76]], "Ta": [[2.181, 1.365, 7.031], [1.327, 10.706, 4.038], [8.965, 2.494, 9.712], [8.054, 6.578, 6.913], [6.61, 0.131, 8.11], [3.49, 2.618, 3.593], [8.513, 3.695, 4.681], [5.22, 2.666, 0.813], [10.302, 8.448, 6.846], [0.918, 9.708, 0.769], [0.028, 4.982, 10.488], [5.242, 8.413, 5.45], [2.454, 7.763, 3.107], [2.466, 9.123, 7.632], [9.663, 7.946, 3.194], [5.181, 2.887, 6.206]]}}, "structure_relaxed_by_dft": {"cubic_cell_side_angstrom": 10.947, "positions_angstrom": {"Hf": [[3.06, 4.392, 8.677], [10.804, 4.33, 6.929], [6.639, 0.459, 3.634], [4.055, 10.516, 1.135], [7.347, 0.212, 0.632], [9.604, 1.06, 6.379], [9.384, 8.097, 10.342], [4.767, 7.951, 9.288], [8.208, 4.947, 1.57], [9.695, 1.295, 2.601], [0.364, 4.821, 3.2], [6.579, 7.924, 1.054], [6.061, 4.822, 9.512], [5.336, 5.359, 3.327]], "O": [[8.358, 10.832, 2.476], [5.02, 4.029, 7.66], [1.112, 7.918, 6.901], [0.378, 8.936, 3.79], [7.791, 8.293, 2.769], [6.839, 3.086, 5.718], [5.929, 10.167, 2.059], [2.747, 9.819, 2.743], [5.926, 9.581, 8.707], [6.674, 1.782, 1.892], [9.078, 1.437, 0.504], [2.383, 10.555, 0.079], [5.769, 6.935, 4.455], [2.034, 3.816, 3.317], [7.344, 3.15, 9.032], [2.119, 1.294, 3.571], [10.712, 6.673, 9.731], [2.737, 8.348, 9.249], [6.425, 7.641, 6.865], [5.338, 0.799, 10.892], [4.514, 3.79, 2.203], [9.553, 3.396, 2.795], [4.771, 8.747, 0.252], [10.62, 0.669, 4.435], [6.179, 6.838, 10.243], [4.132, 8.679, 7.155], [3.816, 6.56, 2.576], [9.409, 6.101, 3.031], [1.777, 8.017, 1.271], [3.874, 1.537, 1.842], [4.293, 6.0, 8.924], [1.195, 6.519, 3.768], [7.171, 4.243, 3.313], [9.28, 3.985, 0.047], [5.157, 1.631, 4.234], [3.226, 2.242, 5.647], [2.842, 2.417, 8.342], [9.738, 1.342, 8.396], [7.862, 5.365, 5.534], [9.973, 6.222, 6.955], [7.77, 9.247, 0.024], [0.557, 2.161, 6.612], [3.45, 8.246, 4.671], [0.172, 5.238, 1.29], [10.857, 9.49, 10.131], [1.769, 4.486, 10.171], [8.933, 8.195, 8.177], [8.327, 1.643, 4.318], [0.303, 0.078, 1.986], [4.5, 3.55, 10.218], [9.14, 3.029, 6.454], [8.454, 6.661, 0.472], [10.351, 4.406, 4.927], [6.479, 6.128, 1.889], [4.474, 4.117, 4.739], [9.178, 8.093, 5.222], [1.731, 4.775, 7.262], [5.183, 1.206, 7.269], [10.528, 10.18, 6.777], [7.585, 0.743, 9.595], [6.658, 4.024, 0.444], [10.152, 8.474, 1.411], [7.6, 5.558, 8.405], [2.094, 10.852, 8.265], [10.301, 3.823, 8.856], [7.822, 0.103, 6.765], [6.018, 9.895, 4.869], [2.141, 10.556, 5.757]], "Ta": [[2.174, 1.377, 7.006], [1.321, 10.623, 4.024], [8.92, 2.443, 9.663], [7.979, 6.528, 6.951], [6.558, 0.224, 8.103], [3.481, 2.604, 3.549], [8.458, 3.672, 4.669], [5.229, 2.646, 0.797], [10.223, 8.371, 6.765], [0.902, 9.636, 0.755], [10.946, 4.982, 10.4], [5.204, 8.354, 5.47], [2.467, 7.698, 3.066], [2.365, 9.122, 7.63], [9.52, 7.953, 3.17], [5.119, 2.89, 6.182]]}}, "run_times": ["melt and quench on the learned potential PET-MAD-S 1.6, 5 runs (98 to 102 atoms): 3,656 to 4,637 s each on 4 vCPUs (Intel Xeon).", "r²SCAN+rVV10 relaxation in VASP, 6 runs (98 to 102 atoms): 381 to 978 s each on 16 vCPUs (AMD EPYC, Intel Xeon).", "r²SCAN response to a field in VASP, 4 runs (98 atoms): 1,253 to 2,201 s each on 16 vCPUs (AMD EPYC, Intel Xeon).", "r²SCAN+rVV10 force constants in VASP, 4 runs (98 atoms): 542 to 942 s each on 16 vCPUs (AMD EPYC, Intel Xeon).", "r²SCAN+rVV10 elastic constants in VASP, 6 runs (98 to 102 atoms): 823 to 1,348 s each on 16 vCPUs (AMD EPYC, Intel Xeon).", "HSE06 levels in VASP, 4 runs (98 atoms): 168 to 307 s each on 16 vCPUs (AMD EPYC, Intel Xeon).", "r²SCAN optical spectrum in VASP, 4 runs (98 atoms): 431 to 757 s each on 16 vCPUs (AMD EPYC, Intel Xeon).", "melt and quench on the learned potential PET-MAD-S 1.6 (with VASP's single points, to correct its pressure) (98 atoms): 11,894 s on 4 vCPUs (AMD EPYC)."]}